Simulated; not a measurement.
{"formula": "FeSnRuO6", "space_group": "P4_2nm", "property": "magnetic ground state among collinear orders", "method": {"name": "r²SCAN+U (U = 2.5 eV on Fe)", "program": "dft", "known_error": "On oxides and halides with a U in our tests, it told rightly whether a magnet has a net moment or is an antiferromagnet in 158 of 184, missed measured ordered moments by 0.3 μB on average, and gave an order to 10 of 11 that really have none. Its competing phases and elements may have used any of our builds. Put on one zero, their energies agreed within 0.13 meV per atom in nine of ten, but about one magnetic run in fifty ended in another state."}, "notes": ["The moments are spins alone, and a site's is that within a sphere whose radius is about 0.4 of its atom's shortest bond. That holds only a third to three quarters of a 4d or 5d ion's spin.", "A label such as O2 counts that element's sites, in the structure's order.", "The values with spin–orbit coupling rest on a further run, with no atom moved and the spins started along c. All the others leave it out.", "Moments that are too large can reverse the polarisation's sign, as they do in iron.", "The magnetic orders were compared without spin–orbit coupling, which is strong on Ru, and can change which is lowest."], "caution": "Some of these results are doubtful; see the notes after them.", "values": {"magnetic_order": "ferrimagnetic", "kind_of_order_is_decided_in_this_method": true, "net_moment_μB_per_formula_unit": 2.0, "magnetisation_T": 0.23, "site_moments_μB": {"Fe": 3.97, "Ru": -1.54, "O2": -0.04}, "spin_polarisation_at_fermi_level_percent": -27, "with_spin_orbit": {"sizes_of_spin_moments_μB": {"Fe": 3.97, "Ru": 1.53}, "net_spin_moment_μB_per_formula_unit": 2.01}, "without_it_on_the_same_k_points": {"sizes_of_spin_moments_μB": {"Fe": 3.97, "Ru": 1.54}, "net_spin_moment_μB_per_formula_unit": 2.01}, "list_of_orders": [{"order": "the ground state's order (spins opposed in all of the Fe–Ru pairs at 3.09 Å, all at 3.64 Å and all at 6.17 Å)", "energy_meV_per_magnetic_atom": -96}, {"order": "spins opposed in none of the Fe–Ru pairs at 3.09 Å, all at 3.64 Å and none at 6.17 Å", "energy_meV_per_magnetic_atom": -80}, {"order": "spins opposed in all of the Fe–Ru pairs at 3.09 Å, half at 3.64 Å and all at 6.17 Å", "energy_meV_per_magnetic_atom": -71}, {"order": "spins opposed in all of the Fe–Ru pairs at 3.09 Å, half at 3.64 Å and none at 6.17 Å", "energy_meV_per_magnetic_atom": -71}, {"order": "parallel spins", "energy_meV_per_magnetic_atom": 0}]}, "structure": {"cell": {"a": 4.638, "c": 9.278}, "sites": [["Fe", "2a", 0, 0, 0], ["Sn", "2a", 0, 0, 0.3307], ["Ru", "2a", 0, 0, 0.665], ["O", "4c", 0.1881, 0.1881, 0.8281], ["O", "4c", 0.1941, 0.1941, 0.506], ["O", "4c", 0.2028, 0.2028, 0.1628]], "relaxed_in": "r²SCAN+U (U = 2.5 eV on Fe)", "starting_structure": "a calculated one from the Alexandria database"}, "ground_state": {"method": "r²SCAN+U", "program": "dft", "energy_above_hull_meV_per_atom": 35}, "notes_on_the_results": {"notes": ["By their coarse meshes of k-points, the list's energies can be several meV off.", "The polarisation is averaged over about 0.1 eV, and is negative since it favours the minority spin.", "Spins are opposed in all of the Fe–Ru pairs at 3.11 Å and in all at 3.62 Å.", "This is the lowest state found from 16 collinear starts. The list's distances and energies, per Fe or Ru atom, are from rougher runs with fewer k-points, on the structure relaxed from parallel spins. With the two compared states relaxed and with the full k-points, this state lies 102 meV per Fe or Ru atom below parallel spins. The list leaves out further states, from −64 up.", "The electrons with a U may settle in several states, and this is the lowest that a search found in this cell.", "It isn't a half-metal: the minority spin has a gap of 1.56 eV, but the bands that touch have opposite spins.", "The crystal comes out as a metal with its U, which suits insulators: a U favours moments, and an order of charges or orbitals that would open a gap can be missed."]}}